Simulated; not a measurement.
{"series": "Knocking Cl, kicked with any ligands of its own, off bare Mo(110), along the normal, after a modification (added Cl)", "what_changes": "the coverage, and with it the site", "about": "These values are gathered from the members' own records, and the series may have further members that aren't given here. A pair of members is compared in the methods that have both. The methods disagree on it if two put it in opposite orders, each by more than any stated margin, and it's otherwise too close to tell if one is within that margin. Signs are counted likewise. A percentage is null where the mean size is within the margin. Agreement between methods doesn't show that they're right.", "quantities": [{"quantity": "the least kick that takes it off, in eV", "methods_and_checks": ["Molecular dynamics in r²SCAN in VASP, on few k-points, with each threshold found to within 3%. Where surfaces are compared, each has one site, chosen for its few bonds to the host, and beside a foreign atom if any is. It needn't be the easiest site. A group's atoms all get the same velocity, and the threshold for a recoil of just one of them could be quite different. A sample was searched again in other functionals. Three thresholds in r²SCAN were checked against electron-beam damage. A threshold's largest part is the energy to free an atom, which was checked by 24 elements' cohesive energies, without zero-point or spin–orbit terms. In r²SCAN those are a mean of 0.36 eV (6%) off, and the differences between elements 0.51 eV (25%), of which 94% have the right sign. The three thresholds meet the marks that were set beforehand, but those differences miss theirs, of 20%, so a comparison between elemental solids is rough."], "members": [{"member": "1 in the cell, or 1.2 per nm²: Cl from atom 60, with 3 bonds to Mo", "r²SCAN": 4.51}, {"member": "3 in the cell, or 3.6 per nm²: Cl from atom 61, with 3 bonds to Mo", "r²SCAN": 4.59}, {"member": "4 in the cell, or 4.8 per nm²: Cl from atom 60, with 3 bonds to Mo", "note": "Its own record lists doubts.", "r²SCAN": 4.6}, {"member": "6 in the cell, or 7.2 per nm²: Cl from atom 42, with 3 bonds to Mo", "note": "Its own record lists doubts.", "r²SCAN": 4.35}, {"member": "9 in the cell, or 10.7 per nm²: Cl from atom 36, with 1 bond to Mo", "note": "Its own record lists doubts.", "r²SCAN": 3.33}, {"member": "12 in the cell, or 14.3 per nm²: Cl from atom 53, with 1 bond to Mo", "note": "The search was stopped unfinished, for want of computing time. A kick of 3.374 eV took the Cl off, as Cl₄Mo. The threshold may be much lower."}]}, {"quantity": "the frozen removal energy, in eV", "methods_and_checks": ["In VASP, on few k-points. The energy to take the kicked atoms far away with every atom frozen, theirs and the slab's, as single points on the r²SCAN structure. The slab and the free atoms are each neutral, and each the lowest that a few starting spins led to. The other methods start from r²SCAN's electronic states, and only rVV10 has long-range dispersion. Nothing relaxes, so it's more than a desorption energy. It can't be measured."], "members": [{"member": "1 in the cell, or 1.2 per nm²: Cl from atom 60, with 3 bonds to Mo", "r²SCAN": 4.42, "r²SCAN+rVV10": 4.59, "PBEsol": 4.74, "RPBE": 3.91}, {"member": "3 in the cell, or 3.6 per nm²: Cl from atom 61, with 3 bonds to Mo", "r²SCAN": 4.47, "r²SCAN+rVV10": 4.66, "PBEsol": 4.8, "RPBE": 3.97}, {"member": "4 in the cell, or 4.8 per nm²: Cl from atom 60, with 3 bonds to Mo", "note": "Its own record lists doubts.", "r²SCAN": 4.49, "r²SCAN+rVV10": 4.68, "PBEsol": 4.8, "RPBE": 3.97}, {"member": "6 in the cell, or 7.2 per nm²: Cl from atom 42, with 3 bonds to Mo", "note": "Its own record lists doubts.", "r²SCAN": 4.16, "r²SCAN+rVV10": 4.37, "PBEsol": 4.47, "RPBE": 3.62}, {"member": "9 in the cell, or 10.7 per nm²: Cl from atom 36, with 1 bond to Mo", "note": "Its own record lists doubts.", "r²SCAN": 3.33, "r²SCAN+rVV10": 3.55, "PBEsol": 3.64, "RPBE": 2.81}, {"member": "12 in the cell, or 14.3 per nm²: Cl from atom 53, with 1 bond to Mo", "r²SCAN": 3.48, "r²SCAN+rVV10": 3.59, "PBEsol": 3.92, "RPBE": 3.3}], "agreement": {"margin": 0.1, "all methods": {"on_each_member's_sign": {"agree": 6, "disagree": 0}, "on_each_pair's_order": {"agree": 11, "disagree": 0, "too_close_to_tell": 4}}, "r²SCAN+rVV10 against r²SCAN": {"on_each_member's_sign": {"agree": 6, "disagree": 0}, "on_each_pair's_order": {"agree": 11, "disagree": 0, "too_close_to_tell": 4}, "mean_difference": 0.182, "mean_absolute_difference_as_percent_of_the_mean_size": 4.5, "mean_absolute_difference_in_changes_between_members_as_percent_of_their_mean_size": 7.4}, "PBEsol against r²SCAN": {"on_each_member's_sign": {"agree": 6, "disagree": 0}, "on_each_pair's_order": {"agree": 12, "disagree": 0, "too_close_to_tell": 3}, "mean_difference": 0.337, "mean_absolute_difference_as_percent_of_the_mean_size": 8.3, "mean_absolute_difference_in_changes_between_members_as_percent_of_their_mean_size": 8.0}, "RPBE against r²SCAN": {"on_each_member's_sign": {"agree": 6, "disagree": 0}, "on_each_pair's_order": {"agree": 12, "disagree": 0, "too_close_to_tell": 3}, "mean_difference": -0.462, "mean_absolute_difference_as_percent_of_the_mean_size": 11.4, "mean_absolute_difference_in_changes_between_members_as_percent_of_their_mean_size": 20.7}}}]}